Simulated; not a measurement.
{"formula": "HoPd2Sn", "space_group": "Fm-3m", "property": "Bader charges", "method": {"name": "r²SCAN, with Bader's analysis of the density", "program": "our DFT code", "known_error": "In our tests on ten compounds of lanthanides with 4f in the core, our DFT code's charge on the lanthanide was 0.03 to 0.08 e higher than VASP's, and no other element's differed by more."}, "notes": ["A Bader charge is not an oxidation state: in a salt it's usually smaller, and in an alloy it also counts how the atoms share the space.", "Our own script averages the atoms' charges, and gives any maximum of the density on a bond between two like atoms of a non-metal or metalloid to those atoms.", "Electrons between the atoms, as in an electride, count as an atom's unless the density has a maximum there.", "The values leave out spin–orbit coupling.", "The remaining notes are on the crystal's structure and ground state.", "A real form can lie above another if it is made at high pressure or temperature. DFT can also misrank two forms, as r²SCAN puts rutile above anatase, and hcp Co above bcc.", "Ho is calculated as trivalent, with its 4f electrons held in the core, so their moment and levels are left out. Its PAW file is pslibrary's, regenerated with an added f projector that was set by agreement with VASP.", "The ground state's values with spin–orbit coupling are our DFT code's without it, plus the changes that VASP finds in r²SCAN, since our DFT code can't add it with our PAW files that hold 4f electrons in the core."], "structure": {"cell": {"a": 6.716}, "sites": [["Ho", "4a", 0, 0, 0], ["Pd", "8c", 0.25, 0.25, 0.25], ["Sn", "4b", 0.5, 0.5, 0.5]], "relaxed_in": "r²SCAN", "starting_structure": "a measured one from the Crystallography Open Database"}, "values": {"mean_charges_e": {"Ho": 1.63, "Pd": -0.84, "Sn": 0.05}, "mean_basin_volumes_Å3": {"Ho": 14.7, "Pd": 20.1, "Sn": 20.7}}, "ground_state": {"method": "r²SCAN", "program": "our DFT code", "energy_above_hull_meV_per_atom": 9, "magnetic_order_without_4f_moments": "none"}, "notes_on_the_results": {"notes": ["The remaining notes are on the crystal's structure and ground state.", "The crystal lies 9 meV per atom above another structure of this formula, one from Alexandria in space group P6_3/mmc."]}, "run_times": {"this_property": ["Our DFT code, r²SCAN single point with Bader charges (4 atoms, 14×14×14 k-mesh): 20 s on 4 vCPUs (Intel Xeon)."]}}